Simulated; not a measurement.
{"formula": "Mg30MnCrO32", "space_group": "P4/mmm", "property": "orbital make-up of the electronic states", "method": {"name": "r²SCAN+U (U = 1.7 eV on Mn and 1 eV on Cr), with Löwdin's projections of the states", "program": "our DFT code", "known_error": "In our tests on eleven compounds of Cr to Ni, VASP's U, which acts on other orbitals than our DFT code's, gave the d states 1 to 9 points more of the valence edge, in one made the lowest empty state another band's, and moved the d states' centre up by up to 0.4 eV and the anion's p down by up to 0.6 in the five where those were compared, while another choice of orbitals often changes a share by 10 to 60% of itself."}, "notes": ["Our DFT code projects the states on free atoms' orbitals, made orthogonal by Löwdin's method, and our own script averages over energy, so counts and shares are approximate.", "A shell's centre is the mean energy of the middle 80% of its filled states, over all its element's atoms, and its marks are the means around their 10% and 90% points. Its count includes its share of the bonds, so a formally empty shell has one too.", "What a shell has below the lowest energy that is counted, as in the 2s bands of N, O and F, is left out, so its count can be short.", "Energies are from the valence-band top, and states are counted down to −12 eV. A shell may have gaps between its marks, so its centre is a mean and needn't be a level. Weight in a distant band can pull a mark far out, and the centre too.", "The U lowers the filled states of the shell that it acts on and raises the empty ones, so these figures depend on its size.", "The shares of the highest filled and the lowest empty state are means over any states that are degenerate with them. Those within 0.3 eV can differ, since a flatter band nearby can outweigh that state.", "The rest of the states lies in shells that aren't named, such as most elements' outer s, or in no orbital, as between the atoms. Most metals' empty p shells aren't projected on, so their neighbours' counts and shares take in part of that weight.", "The remaining notes are on the crystal's structure and ground state.", "In our tests on oxides, the gap in r²SCAN with a U missed measured ones by 0.5 eV on average, and was about as often too wide as too narrow.", "r²SCAN+U can choose the wrong magnetic order, or give one to a crystal that really has none."], "caution": "The crystal's structure or ground state is in some doubt; see the notes after the results.", "structure": {"cell": {"a": 8.416, "c": 8.495}, "sites": [["Mg", "1a", 0, 0, 0], ["Mg", "1c", 0.5, 0.5, 0], ["Mg", "2e", 0, 0.5, 0.5], ["Mg", "2f", 0, 0.5, 0], ["Mg", "4j", 0.25, 0.25, 0], ["Mg", "4k", 0.2505, 0.2505, 0.5], ["Mg", "8s", 0.2512, 0, 0.2488], ["Mg", "8t", 0.2509, 0.5, 0.2478], ["Mn", "1b", 0, 0, 0.5], ["Cr", "1d", 0.5, 0.5, 0.5], ["O", "2g", 0, 0, 0.2436], ["O", "2h", 0.5, 0.5, 0.2343], ["O", "4i", 0, 0.5, 0.25], ["O", "4l", 0.2504, 0, 0], ["O", "4m", 0.2567, 0, 0.5], ["O", "4n", 0.2473, 0.5, 0], ["O", "4o", 0.2507, 0.5, 0.5], ["O", "8r", 0.2499, 0.2499, 0.2506]], "relaxed_in": "r²SCAN+U (U = 1.7 eV on Mn and 1 eV on Cr)", "starting_structure": "a calculated one from the Materials Project"}, "values": {"filled_shells": {"Mn 3d": {"electrons_per_atom": 5.2, "centre_eV": -4.54, "lower_mark_eV": -7.4, "upper_mark_eV": -2.1}, "Cr 3d": {"electrons_per_atom": 4.5, "centre_eV": -2.75, "lower_mark_eV": -6.8, "upper_mark_eV": -0.2}, "O 2p": {"electrons_per_atom": 5.5, "centre_eV": -5.72, "lower_mark_eV": -7.6, "upper_mark_eV": -4.4}}, "shares_within_0.3_eV_of_the_valence_band_top_percent": {"Cr 3d": 71, "O 2p": 22, "the rest": 7}, "shares_within_0.3_eV_of_the_conduction_band_bottom_percent": {"Cr 3d": 72, "O 2p": 16, "the rest": 12}, "shares_of_the_highest_filled_state_percent": {"Cr 3d": 71, "O 2p": 23, "the rest": 6}, "shares_of_the_lowest_empty_state_percent": {"Cr 3d": 74, "O 2p": 16, "the rest": 10}, "other_spins_edge_below_the_valence_band_top_eV": 3.86, "other_spins_edge_above_the_conduction_band_bottom_eV": 0.16, "top_and_bottom_have_opposite_spins": false}, "ground_state": {"method": "r²SCAN+U", "program": "our DFT code", "energy_above_hull_meV_per_atom": 24, "magnetic_order": "ferromagnetic", "kind_of_order_is_decided_in_this_method": false}, "notes_on_the_results": {"notes": ["The remaining notes are on the crystal's structure and ground state.", "The lowest calculated mixture of competing phases rests on the fitted energy of Mn, with which that metal's compounds are usually off by 0.1 eV for each of its atoms, and seldom by over 0.3. Alloys and other metal-rich compounds of Mn are left out in r²SCAN+U, and one of them might lower the mixture.", "The magnetic order is undecided, since the lowest states are too close to rank with confidence.", "The electrons with a U may settle in several states, and this is the lowest that a search found in this cell."]}, "run_times": {"this_property": ["Our DFT code, r²SCAN+U single point with density of states (64 atoms, 3×3×3 k-mesh, 7×7×7 k-mesh for the density of states, spin-polarised): 93 s on 16 vCPUs (AMD EPYC)."]}}